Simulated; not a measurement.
{"formula": "ZrTi2Bi", "space_group": "Cmcm", "property": "magnetic ordering temperature, exchange couplings and magnons", "method": {"name": "r²SCAN linear response, with a classical Monte Carlo", "program": "The DFT code and UppASD 6.0.2"}, "notes": ["The spins are turned slightly, with all the electrons free to relax, and the energy is mapped on E = −Σ J e·e over pairs of unit vectors, so a positive J favours parallel spins.", "The Curie–Weiss temperature is much rougher than an ordering temperature, and can have the wrong sign where couplings compete.", "A coupling's neighbours are the number of such pairs that an atom of its first site has, on average.", "An element's sites are numbered as they come in the structure.", "The values leave out spin–orbit coupling."], "caution": "Some of these results are doubtful; see the notes after them.", "structure": {"cell": {"a": 3.985, "b": 20.875, "c": 4.02}, "sites": [["Zr", "4c", 0, 0.2007, 0.25], ["Ti", "4c", 0, 0.5511, 0.25], ["Ti", "4c", 0, 0.9495, 0.25], ["Bi", "4c", 0, 0.3453, 0.25]], "relaxed_in": "r²SCAN", "starting_structure": "a calculated one from the Alexandria database"}, "values": {"neel_temperature_K": 179, "mean_field_temperature_K": 402, "curie_weiss_temperature_K": -409, "model_keeps_the_order": true, "magnon_bandwidth_meV": 352, "fastest_magnon_speed_km_per_s": 61, "slowest_magnon_speed_km_per_s": 28, "mean_spins_with_what_they_induce_μB": {"Ti1": 0.82, "Ti2": 0.72}, "chief_couplings": [{"pair": "Ti1–Ti2", "distance_Å": 2.83, "neighbours": 4, "spins": "parallel", "J_meV": 3.8}, {"pair": "Ti1–Ti2", "distance_Å": 2.91, "neighbours": 2, "spins": "opposed", "J_meV": -26.0}, {"pair": "Ti1–Ti2", "distance_Å": 10.06, "neighbours": 4, "spins": "parallel", "J_meV": 0.15}, {"pair": "Ti2–Ti2", "distance_Å": 2.91, "neighbours": 2, "spins": "opposed", "J_meV": -23.8}, {"pair": "Ti2–Ti2", "distance_Å": 3.99, "neighbours": 2, "spins": "parallel", "J_meV": -4.7}, {"pair": "Ti2–Ti2", "distance_Å": 4.02, "neighbours": 2, "spins": "parallel", "J_meV": -5.9}, {"pair": "Ti1–Ti1", "distance_Å": 2.93, "neighbours": 2, "spins": "opposed", "J_meV": -31.7}, {"pair": "Ti1–Ti1", "distance_Å": 3.99, "neighbours": 2, "spins": "parallel", "J_meV": -8.1}, {"pair": "Ti1–Ti1", "distance_Å": 4.02, "neighbours": 2, "spins": "parallel", "J_meV": -6.0}]}, "ground_state": {"method": "r²SCAN", "program": "dft", "energy_above_hull_meV_per_atom": 0, "magnetic_order": "antiferromagnetic"}, "notes_on_the_results": {"notes": ["The state that began with all its spins parallel has moments of quite other sizes, and lies 26 meV per spin above this order in r²SCAN, which is far less than in the model. So its spins don't follow the model, and none of these values can be relied on.", "In this calculation it is a metal.", "All of one atom's couplings add up to: Ti1 +110, Ti2 +96.7 meV. In such a sum each counts as positive where it favours this order. The model fades them out between 12 and 24 Å, and each sum is of the faded ones, though the chief couplings are given whole. In the model, parallel spins lie 104 meV per spin above this order, with the structure held.", "In the model this order is stable against every small turn, so no spiral, canting or other order lies lower.", "In one direction its order has next to no stiffness, since its layers or chains are hardly coupled or since couplings cancel, and a lone layer or chain of such spins never quite orders. So the Monte Carlo's figure is only an estimate: the temperature at which the order spreads across the finite sample that was simulated, or across one of its layers. Whether and where the real crystal orders would depend on its anisotropy and on quantum fluctuations, which are left out. Couplings that oppose this order cancel 31% of those that favour it. The Monte Carlo's figure is sensitive to errors in that share.", "The magnons are from linear spin-wave theory without anisotropy. The higher magnons would be broadened by the electrons' spin flips. The model holds these small moments at a fixed size, so its magnons may be far off.", "The response is on a k-mesh of 280 points, with a smearing of 0.1 eV.", "Moments this small change their size as they turn, which the model leaves out, so the temperatures may be wrong by a factor of two or more.", "A metal's distant couplings converge slowly. In our test on 142 metals of up to 16 atoms, by the force theorem, a k-mesh 1.5 times as fine, with the couplings faded out by 36 Å, changed the mean-field temperature by a median 1%. It changed those stiffnesses and magnon speeds that we would give as values by a median 3%, and one in ten by over 14%, and it reversed the order's stability against small turns in 9 of the metals.", "The remaining notes are on the crystal's structure and ground state.", "Only some starts reach its moments, and DFT often gives such a metal moments that the real one lacks, so this one's may not be real."]}, "run_times": {"this_property": ["r²SCAN single point (16 atoms, 48 k-points, spin-polarised, light settings): 20 s on 4 vCPUs (AMD EPYC).", "r²SCAN single point with exchange couplings (16 atoms, 280 k-points, spin-polarised): 22 min on 16 vCPUs (Intel Xeon).", "UppASD, classical Heisenberg Monte Carlo temperature scan with the model's ground state and spin waves (8 spins and 5,528 couplings per cell, supercells of some thousands of spins): 13 min on 4 vCPUs (AMD EPYC).", "Together these used 6.7 vCPU-hours."]}}